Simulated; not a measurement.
{"material": "amorphous SiO₂/largely crystalline HfO₂ with an oxide layer of 75% B and 25% In", "family": "dipole layers between amorphous silica and largely crystalline hafnia", "design": {"dopant": "B", "codopant": "In", "share": 25}, "added_cations_1e14_per_cm2": {"B": 5.44, "In": 1.81}, "method": "Learned potentials made this structure. NEP89 quenched the two films, and PET-MAD relaxed them, and then, with every mass set to 25 u, melted the middle of the stack at 5000 K, held it at 3200 K for 4.5 ps, cooled it to 1400 K in 9 ps and then to 100 K, and relaxed it. r²SCAN at 500 eV (PAW, Γ point, dipole correction) then relaxed it for up to 12 steps, towards 0.12 eV/Å. Atoms tagged 0 stayed where the potentials put them, and those tagged 2 moved as one body. The undoped stacks' and crystalline oxides' values were calculated beforehand in the DFT code, with the same PAW files. A threshold shift is the vacuum step of a blank, which is the same stack with a layer of HfO₂, less this stack's.", "check_against_measurements": "This method missed its check: for six elements, differences between mean shifts were 0.32 V off, where 0.25 was allowed and predicting no change gives 0.44. That supports a large change's direction, and not its size. The other quantities are unchecked. No measured shift was compared for B. No measured shift was compared for In.", "limits": "There is no silicon channel, gate metal or fixed charge, and the layer was put at the interface by hand. The potentials have no explicit long-range electrostatics. PET-MAD's energies favour large dipoles more than r²SCAN's do, so it probably exaggerates differences between layers. The slab's free faces can set its gap. The melt's height is fixed by an assumed volume for each oxide, which the added thickness mostly repeats.", "note": "This is one small glass. Its step scatters from glass to glass by 0.6 to 1.2 V, depending on the layer, so only the mean of many is a prediction. A state's shares are as the DFT code divides it among the atoms, and another division would give other shares.", "zero_of_the_shifts": "The blank only adds HfO₂ to HfO₂, which should shift nothing, yet its vacuum step lies 0.26 ± 0.05 V from that of the stack with no layer, for an unknown cause. So the zero of these shifts is unsure by about that much, and those from the blank were mostly more negative than the measured ones. This layer's mean shift is negative from the blank and positive from the stack with no layer, so the calculation doesn't show which way it moves a threshold.", "threshold_shift_of_all_cells_V": {"mean": -0.153, "standard_error": 0.076, "cells": 126, "mean_from_the_stack_with_no_layer": 0.111}, "left_out_of_the_mean_because": "the gap was under 0.2 eV", "r2SCAN": {"vacuum_step_hafnia_less_silica_eV": -3.547, "slab_gap_eV": 0.087, "highest_filled_state_shares": {"Si": 0.06, "O": 0.93, "Hf": 0.0, "In": 0.01, "B": 0.0}, "lowest_empty_state_shares": {"Si": 0.02, "O": 0.52, "Hf": 0.04, "In": 0.4, "B": 0.02}, "threshold_shift_V": 2.151, "largest_force_left_eV_per_angstrom": 2.791, "dopants": {"B": {"effective_coordination_number": 3.11, "oxygen_bond_angstrom": 1.389, "share_of_its_oxygens_on_Si": 0.24, "share_of_its_oxygens_on_Hf": 0.71}, "In": {"effective_coordination_number": 4.26, "oxygen_bond_angstrom": 2.108, "share_of_its_oxygens_on_Si": 0.5, "share_of_its_oxygens_on_Hf": 0.38}}, "Si_O_Si_bridges": 44, "oxygens_on_one_Si": 8, "O_O_bonds": 0}, "structure_from_the_learned_potentials": {"cell_angstrom": [10.5, 10.5, 29.0], "elements": "Si O O Si O O O O O O O O O O Si O O O O Si O Si O Si O O O Si O O Si O Si Si O O O O O Si O O Si Si Si Si Si O O O O O O Si Si O O O Si Si Si Si O O O O O O Si Si O O O O Hf O O Hf Hf O O Hf O O O O O Hf Hf O O Hf Hf O O Hf O O O O O Hf O O O Hf Hf Hf O O Hf O O O Hf O O O O O O O O Hf O Hf Hf Hf Hf O O O O O O O O Hf Hf Hf Hf O O O O O In O In B O B O O O O B O B O O B B O", "tags": "10011111001101001000000010101101100110010001010000011001001111001111100122122122222111111222112121112121222112121222112211221121211122121222111111111111111111111111", "positions_angstrom": [[5.593, 5.214, 10.073], [6.033, 1.217, 6.472], [3.886, 8.082, 8.788], [3.156, 3.407, 11.144], [1.654, 8.798, 12.768], [0.799, 6.436, 12.034], [10.216, 0.391, 9.95], [7.934, 6.048, 12.746], [4.447, 2.524, 8.199], [1.002, 2.716, 5.435], [3.928, 2.74, 12.426], [6.003, 1.112, 11.779], [8.086, 0.843, 8.158], [1.511, 8.025, 9.992], [3.244, 1.565, 8.728], [6.092, 9.52, 8.004], [1.725, 4.055, 11.553], [9.304, 9.105, 8.207], [6.905, 5.936, 6.201], [1.547, 9.244, 6.039], [5.449, 5.414, 8.451], [9.769, 4.477, 8.668], [0.288, 3.91, 7.568], [2.596, 6.413, 6.162], [7.59, 9.907, 13.05], [10.462, 9.365, 5.76], [7.761, 10.057, 10.358], [6.982, 0.121, 7.174], [5.693, 6.704, 10.703], [4.202, 4.47, 10.516], [2.14, 1.703, 6.05], [6.908, 4.493, 10.765], [4.852, 7.861, 11.454], [4.805, 9.402, 8.975], [7.857, 9.764, 6.106], [9.042, 3.259, 9.386], [3.347, 7.274, 11.587], [8.753, 5.523, 7.978], [1.642, 5.239, 5.564], [2.077, 10.398, 13.007], [5.622, 3.816, 6.3], [9.032, 7.354, 6.143], [8.516, 5.862, 6.414], [7.462, 0.411, 11.72], [4.952, 2.414, 6.648], [10.132, 0.594, 11.564], [9.152, 8.893, 6.572], [4.192, 6.049, 6.143], [2.104, 0.169, 5.498], [2.278, 7.878, 5.457], [9.487, 4.816, 5.553], [2.856, 2.126, 10.176], [9.802, 9.664, 12.272], [5.515, 5.344, 6.815], [2.284, 7.912, 8.539], [5.106, 9.233, 10.568], [2.138, 6.531, 7.717], [2.01, 1.713, 7.686], [8.884, 10.359, 9.174], [1.785, 7.633, 11.554], [0.386, 4.984, 11.328], [7.892, 4.595, 12.093], [3.814, 0.082, 8.566], [1.738, 9.137, 7.643], [0.174, 5.316, 9.769], [8.736, 1.441, 11.844], [5.834, 3.192, 15.271], [3.551, 0.138, 12.388], [4.65, 1.308, 12.65], [0.465, 4.179, 5.978], [3.65, 2.209, 5.701], [6.762, 1.844, 17.634], [7.289, 10.111, 23.498], [2.041, 3.1, 23.516], [7.004, 8.408, 19.352], [2.042, 10.104, 23.504], [4.485, 6.597, 23.565], [2.01, 8.47, 19.408], [5.914, 3.1, 22.024], [9.729, 3.104, 23.562], [7.289, 3.107, 23.492], [0.669, 10.105, 22.032], [9.73, 6.607, 23.556], [9.12, 1.836, 18.911], [5.082, 7.316, 16.009], [0.822, 10.326, 19.923], [6.313, 3.134, 19.845], [5.111, 3.183, 17.82], [7.292, 5.097, 19.443], [2.041, 6.607, 23.514], [4.485, 3.095, 23.56], [0.671, 3.106, 22.041], [2.351, 4.656, 19.291], [9.062, 4.593, 18.438], [10.054, 4.855, 21.746], [2.301, 1.335, 19.442], [2.077, 8.352, 21.552], [2.283, 8.39, 16.295], [3.158, 9.991, 18.767], [8.143, 3.679, 15.374], [7.326, 8.354, 21.547], [10.115, 0.118, 18.185], [10.052, 8.356, 21.74], [3.812, 4.77, 17.66], [2.08, 4.857, 21.559], [8.584, 8.355, 23.129], [3.333, 1.347, 23.137], [7.318, 1.159, 19.468], [0.936, 6.36, 19.904], [7.327, 4.862, 21.543], [8.378, 3.066, 17.226], [4.484, 10.097, 23.562], [2.048, 5.752, 15.506], [9.73, 10.105, 23.555], [8.58, 1.355, 23.126], [7.324, 1.356, 21.54], [9.377, 0.409, 14.298], [6.024, 10.124, 19.931], [10.053, 1.358, 21.742], [4.798, 1.348, 21.74], [1.178, 3.12, 19.823], [9.116, 8.469, 14.202], [4.803, 4.851, 21.749], [3.333, 8.347, 23.138], [3.651, 2.838, 19.233], [3.448, 6.586, 16.733], [8.581, 4.855, 23.129], [2.96, 10.373, 16.448], [5.915, 10.101, 22.03], [8.422, 9.885, 19.032], [10.388, 6.428, 16.26], [0.311, 8.393, 18.342], [2.077, 1.36, 21.552], [4.801, 8.349, 21.747], [1.133, 5.033, 17.622], [7.291, 6.606, 23.508], [3.102, 6.978, 18.67], [0.672, 6.606, 22.037], [5.92, 6.601, 22.034], [3.336, 4.848, 23.142], [10.116, 6.445, 18.393], [4.77, 9.646, 16.38], [6.01, 6.604, 19.891], [6.638, 4.481, 17.662], [9.471, 1.45, 16.484], [1.512, 1.007, 17.612], [0.479, 8.211, 15.128], [2.1, 0.062, 14.634], [7.302, 7.792, 13.28], [7.074, 3.511, 14.563], [9.52, 4.316, 11.933], [5.482, 8.51, 16.595], [4.984, 1.204, 14.241], [6.516, 8.461, 17.47], [4.202, 1.902, 16.381], [1.07, 0.952, 12.253], [9.648, 0.42, 15.591], [10.152, 9.81, 16.274], [4.997, 2.091, 15.249], [7.113, 3.63, 13.22], [8.44, 6.907, 19.302], [1.02, 5.627, 16.352], [9.052, 9.75, 13.477], [5.37, 8.12, 12.95]]}, "structure_after_r2SCAN": {"cell_angstrom": [10.5, 10.5, 29.0], "elements": "Si O O Si O O O O O O O O O O Si O O O O Si O Si O Si O O O Si O O Si O Si Si O O O O O Si O O Si Si Si Si Si O O O O O O Si Si O O O Si Si Si Si O O O O O O Si Si O O O O Hf O O Hf Hf O O Hf O O O O O Hf Hf O O Hf Hf O O Hf O O O O O Hf O O O Hf Hf Hf O O Hf O O O Hf O O O O O O O O Hf O Hf Hf Hf Hf O O O O O O O O Hf Hf Hf Hf O O O O O In O In B O B O O O O B O B O O B B O", "tags": "10011111001101001000000010101101100110010001010000011001001111001111100122122122222111111222112121112121222112121222112211221121211122121222111111111111111111111111", "positions_angstrom": [[5.585, 5.236, 10.05], [6.033, 1.217, 6.472], [3.886, 8.082, 8.788], [3.134, 3.465, 11.102], [1.816, 8.782, 12.726], [0.85, 6.493, 12.057], [10.251, 0.302, 9.969], [7.325, 5.712, 13.018], [4.447, 2.524, 8.199], [1.002, 2.716, 5.435], [3.965, 2.806, 12.372], [6.059, 1.123, 11.743], [8.086, 0.843, 8.158], [1.498, 8.078, 9.975], [3.244, 1.565, 8.728], [6.092, 9.52, 8.004], [1.694, 4.096, 11.535], [9.304, 9.105, 8.207], [6.905, 5.936, 6.201], [1.547, 9.244, 6.039], [5.449, 5.414, 8.451], [9.769, 4.477, 8.668], [0.288, 3.91, 7.568], [2.596, 6.413, 6.162], [7.518, 9.699, 12.901], [10.462, 9.365, 5.76], [7.775, 10.008, 10.301], [6.982, 0.121, 7.174], [5.752, 6.716, 10.679], [4.165, 4.539, 10.49], [2.14, 1.703, 6.05], [6.892, 4.481, 10.668], [4.88, 7.843, 11.424], [4.805, 9.402, 8.975], [7.857, 9.764, 6.106], [9.182, 3.323, 9.554], [3.38, 7.201, 11.451], [8.753, 5.523, 7.978], [1.642, 5.239, 5.564], [2.233, 10.414, 12.944], [5.622, 3.816, 6.3], [9.032, 7.354, 6.143], [8.516, 5.862, 6.414], [7.462, 0.312, 11.668], [4.952, 2.414, 6.648], [10.153, 0.446, 11.579], [9.152, 8.893, 6.572], [4.192, 6.049, 6.143], [2.104, 0.169, 5.498], [2.278, 7.878, 5.457], [9.487, 4.816, 5.553], [2.852, 2.153, 10.173], [9.851, 9.504, 12.298], [5.515, 5.344, 6.815], [2.284, 7.912, 8.539], [5.119, 9.228, 10.564], [2.138, 6.531, 7.717], [2.01, 1.713, 7.686], [8.904, 10.357, 9.151], [1.856, 7.615, 11.472], [0.379, 5.07, 11.262], [7.83, 4.574, 12.002], [3.814, 0.082, 8.566], [1.738, 9.137, 7.643], [0.208, 5.429, 9.718], [8.776, 1.278, 11.867], [6.393, 3.129, 15.12], [3.645, 0.208, 12.243], [4.704, 1.388, 12.551], [0.465, 4.179, 5.978], [3.65, 2.209, 5.701], [7.722, 2.029, 17.241], [8.295, 10.335, 23.031], [3.047, 3.324, 23.048], [8.022, 8.62, 18.934], [3.047, 10.328, 23.036], [5.49, 6.821, 23.097], [3.037, 8.691, 18.846], [6.919, 3.324, 21.557], [10.734, 3.328, 23.094], [8.294, 3.331, 23.024], [1.674, 10.329, 21.564], [10.736, 6.831, 23.088], [10.103, 2.018, 18.443], [6.296, 7.558, 15.612], [1.829, 10.539, 19.473], [7.32, 3.355, 19.41], [6.075, 3.379, 17.52], [8.318, 5.31, 18.955], [3.047, 6.831, 23.047], [5.49, 3.319, 23.092], [1.676, 3.33, 21.573], [3.396, 4.942, 18.877], [10.05, 4.788, 17.91], [11.06, 5.079, 21.279], [3.215, 1.631, 18.968], [3.083, 8.576, 21.085], [3.382, 8.554, 16.457], [4.168, 10.284, 18.341], [8.712, 3.573, 14.924], [8.331, 8.578, 21.08], [11.074, 0.217, 17.705], [11.058, 8.58, 21.273], [4.838, 4.973, 17.276], [3.086, 5.081, 21.092], [9.589, 8.579, 22.662], [4.339, 1.571, 22.67], [8.337, 1.342, 19.027], [1.883, 6.562, 19.452], [8.333, 5.086, 21.075], [9.332, 3.196, 16.738], [5.49, 10.321, 23.095], [3.206, 6.037, 15.15], [10.736, 10.329, 23.087], [9.586, 1.579, 22.658], [8.33, 1.58, 21.073], [9.129, 0.221, 14.261], [7.014, 10.327, 19.488], [11.058, 1.582, 21.274], [5.803, 1.572, 21.273], [2.124, 3.365, 19.361], [8.993, 8.267, 14.112], [5.808, 5.075, 21.282], [4.339, 8.571, 22.67], [4.628, 3.135, 18.996], [4.534, 6.872, 16.408], [9.586, 5.079, 22.662], [3.86, 10.507, 16.054], [6.921, 10.325, 21.562], [9.445, 10.078, 18.744], [11.405, 6.541, 15.767], [1.242, 8.593, 17.944], [3.083, 1.584, 21.085], [5.807, 8.573, 21.279], [2.177, 5.271, 17.187], [8.296, 6.83, 23.041], [4.181, 7.035, 18.453], [1.677, 6.83, 21.57], [6.925, 6.825, 21.567], [4.342, 5.072, 22.675], [11.12, 6.63, 17.922], [5.78, 9.866, 15.892], [7.029, 6.816, 19.432], [7.609, 4.679, 17.226], [10.302, 1.472, 16.056], [2.358, 1.151, 17.173], [0.589, 8.171, 14.444], [2.423, -0.006, 14.542], [7.072, 7.571, 13.557], [7.559, 3.336, 14.259], [9.47, 4.674, 11.946], [6.577, 8.849, 16.181], [4.978, 1.313, 14.201], [7.605, 8.849, 17.049], [4.889, 1.967, 16.425], [1.078, 0.851, 12.29], [10.022, 0.319, 15.3], [10.679, 9.717, 15.88], [5.437, 2.143, 15.178], [7.398, 3.252, 12.936], [9.433, 7.103, 18.797], [2.131, 5.874, 15.924], [8.9, 9.545, 13.397], [5.233, 8.093, 12.96]]}, "run_times": ["melt and quench of 2 cells with the learned potential PET-MAD, 64 runs (164 atoms): 2,029 to 5,369 s each on 4 vCPUs (AMD EPYC, Intel Xeon).", "r²SCAN relaxation, 127 runs (164 atoms): 110 to 740 s each on 16 vCPUs (AMD EPYC, Intel Xeon).", "HSE06 single point, 4 runs (164 atoms): 589 to 679 s each on 16 vCPUs (AMD EPYC)."]}